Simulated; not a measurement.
{"formula": "Nb2O3", "space_group": "R-3", "property": "relaxed structure and formation energy", "method": {"name": "r²SCAN", "program": "dft", "known_error": "On oxides and halides in our tests, it missed measured formation enthalpies by 0.07 eV per atom and volumes by 1% on average. Its competing phases and elements may have used one too. Put on one zero, their energies agreed within 0.13 meV per atom in nine of ten, but about one magnetic run in fifty ended in another state."}, "notes": ["A learned potential took the relaxation's first steps, and DFT finished it. No distortion of lower symmetry was looked for, except any that an order of spins or orbitals brings, so the crystal may be unstable against one.", "The hull is built from a list of measured and predicted phases of these elements, in the same method. Most of those were relaxed by a learned potential and then loosely by DFT, which in a few left the potential's cell as it was.", "In our tests the cohesive energies of 22 transition metals missed by 0.4 eV per atom on average, and a compound carries its elements' errors in proportion.", "A label such as Nb1 counts that element's sites, in the structure's order.", "The formation energy is relative to bcc Nb and O₂ molecules."], "caution": "Some of these results are doubtful; see the notes after them.", "values": {"formation_energy_eV_per_atom": -2.586, "energy_above_hull_meV_per_atom": 0, "cohesive_energy_eV_per_atom": 6.86, "band_gap_eV": 0.25, "gap_is_direct": false, "least_direct_gap_eV": 0.38, "density_g_per_cm3": 5.69, "volume_Å3_per_atom": 13.65, "magnetic_order": "none", "dimensions_of_bonding": 3, "is_polar": false, "nearest_neighbours_Å": {"Nb–O": 1.91}, "neighbours": {"Nb1": "6 O (3 at 1.91 and 3 at 2.15 Å) [NbO₆ octahedron, uneven bonds, angles 77 to 102°]", "Nb2": "5 O at 2.08 to 2.28 Å and 4 Nb (2 at 2.77 and 2 at 2.79 Å)", "O1": "4 Nb at 2.11 to 2.28 Å", "O2": "3 Nb (1 at 1.91, 1 at 2.08 and 1 at 2.16 Å)"}, "lowest_mixture_of_other_formulas": [{"formula": "NbO2", "space_group": "I4_1/a", "share_of_atoms": 0.6, "formation_energy_eV_per_atom": -2.793, "structure_is_from": "the Materials Project"}, {"formula": "NbO", "space_group": "Pm-3m", "share_of_atoms": 0.4, "formation_energy_eV_per_atom": -2.218, "structure_is_from": "the Materials Project"}], "energy_above_that_mixture_meV_per_atom": -24}, "structure": {"cell": {"a": 8.07, "c": 14.524}, "sites": [["Nb", "6c", 0, 0, 0.2218], ["Nb", "18f", 0.0204, 0.2087, 0.4225], ["O", "18f", 0.0228, 0.202, 0.6757], ["O", "18f", 0.0814, 0.2402, 0.1636]], "relaxed_in": "r²SCAN", "before_relaxation": {"source": "a guess, made by putting other elements into another crystal's structure, and relaxing or resizing it with learned potentials", "space_group": "R-3", "cell": {"a": 8.032, "c": 14.558}, "sites": [["Nb", "6c", 0, 0, 0.2253], ["Nb", "18f", 0.0256, 0.2143, 0.4226], ["O", "18f", 0.0265, 0.206, 0.6737], ["O", "18f", 0.0692, 0.2385, 0.1651]]}}, "notes_on_the_results": {"notes": ["With a gap as narrow as this crystal's, r²SCAN can put the wrong valley lowest, as it does in Ge.", "Through its 6 O, Nb1 shares edges with 6 Nb, and corners with 3 Nb (Nb–O–Nb 170°). Through its 5 O, Nb2 shares edges with 3 Nb, and corners with 7 Nb (Nb–O–Nb 81 to 170°).", "Another structure of this formula, one built by analogy with a form of V₂O₃, in space group C2/c, lies 39 meV per atom above the crystal.", "The relaxed crystal is itself among the listed phases, one built by analogy with a form of TiNb₃O₆.", "No lower state came from starting with parallel or opposed spins.", "The band gap is indirect, from Γ to a point near k = (0.03, 0.23, 0.6). The least direct gap lies at a point near k = (0, 0.1, 0.2). Here k is in the reciprocal axes of the conventional cell.", "In r²SCAN, a gap as narrow as this crystal's is often half the real one, or less."]}, "run_times": {"relaxation_and_ground_state": ["The learned potential PET-MAD, first guess at the structure, which DFT may not use (20 atoms): 10 s on 4 vCPUs (Intel Xeon).", "r²SCAN single point, 6 runs (20 atoms): from 8 s (4×4×4 k-mesh, light settings) to 13 s (50 k-points, spin-polarised, light settings) on 4 vCPUs (AMD EPYC), summing to 67 s.", "r²SCAN single point, 7 runs: from 7 s (20 atoms, 162 k-points) to 20 s (40 atoms, 32 k-points, spin-polarised, light settings) on 16 vCPUs (AMD EPYC), summing to 81 s.", "r²SCAN relaxation (20 atoms, 81 k-points, 7 steps): 9 s on 16 vCPUs (AMD EPYC).", "r²SCAN single point with band energies, 2 runs (20 atoms, 80 k-points): 9 s (bands at 101 k-points) and 11 s (bands at 60 k-points) on 16 vCPUs (AMD EPYC).", "Together these used 34 vCPU-minutes."]}}